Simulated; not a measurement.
{"formula": "FeVO4", "space_group": "Pnc2", "property": "magnetic ordering temperature, exchange couplings and magnons", "method": {"name": "r²SCAN linear response, with a classical Monte Carlo", "program": "The DFT code and UppASD 6.0.2"}, "notes": ["These values belong to the calculated collinear order, which may well not be the real one, and another order would have others.", "The spins are turned slightly, with all the electrons free to relax, and the energy is mapped on E = −Σ J e·e over pairs of unit vectors, so a positive J favours parallel spins.", "The response leaves out the U with which the crystal was relaxed.", "The model leaves out anisotropy, which can hold a collinear order against a small gain.", "The Curie–Weiss temperature is much rougher than an ordering temperature, and can have the wrong sign where couplings compete.", "A coupling's neighbours are the number of such pairs that an atom of its first site has, on average.", "With the same couplings, quantum spins S would have mean-field and Curie–Weiss temperatures (S + 1)/S times as large as these classical ones.", "The remaining notes are on the crystal's structure and ground state.", "In our tests on oxides, the gap in r²SCAN with a U missed measured ones by 0.5 eV on average, and was about as often too wide as too narrow.", "r²SCAN+U can choose the wrong magnetic order, or give one to a crystal that really has none."], "caution": "Some of these results are doubtful; see the notes after them.", "structure": {"cell": {"a": 4.815, "b": 4.469, "c": 5.604}, "sites": [["Fe", "2a", 0, 0, 0], ["V", "2b", 0.5, 0, 0.3571], ["O", "4c", 0.1881, 0.2143, 0.2801], ["O", "4c", 0.3429, 0.7465, 0.5428]], "relaxed_in": "r²SCAN+U (U = 2.5 eV on Fe and 1 eV on V)", "starting_structure": "a calculated one from the Open Quantum Materials Database"}, "values": {"neel_temperature_K": null, "mean_field_temperature_K": null, "curie_weiss_temperature_K": -393, "model_keeps_the_order": false, "magnon_bandwidth_meV": null, "mean_spins_with_what_they_induce_μB": {"Fe": 4.89}, "chief_couplings": [{"pair": "Fe–Fe", "distance_Å": 3.58, "neighbours": 4, "spins": "opposed", "J_meV": -20.6}, {"pair": "Fe–Fe", "distance_Å": 4.47, "neighbours": 2, "spins": "parallel", "J_meV": -1.7}, {"pair": "Fe–Fe", "distance_Å": 4.81, "neighbours": 2, "spins": "parallel", "J_meV": -1.7}, {"pair": "Fe–Fe", "distance_Å": 6.0, "neighbours": 8, "spins": "opposed", "J_meV": -0.7}, {"pair": "Fe–Fe", "distance_Å": 6.57, "neighbours": 2, "spins": "parallel", "J_meV": -1.8}, {"pair": "Fe–Fe", "distance_Å": 6.57, "neighbours": 2, "spins": "parallel", "J_meV": -0.9}]}, "ground_state": {"method": "r²SCAN+U", "program": "dft", "energy_above_hull_meV_per_atom": 33, "magnetic_order": "antiferromagnetic"}, "notes_on_the_results": {"notes": ["In this calculation it is an insulator. The moment on V (0.12 μB) counts as induced, and not as a spin. Induced moments are by Hirshfeld's partitioning.", "All of one atom's couplings add up to: Fe +77.0 meV. In such a sum each counts as positive where it favours this order. The model fades them out between 7 and 14 Å, and each sum is of the faded ones, though the chief couplings are given whole. In the model, parallel spins lie 89 meV per spin above this order, with the structure held.", "Cooled in UppASD, the model ends in another collinear order, 2.4 meV per spin below this order. That gain is 5.9% of the cooled state's energy. In that state the Fe–Fe pairs at 6.00 Å that are opposed in this order have a mean cosine of +1.00, and the Fe–Fe pairs at 6.57 Å that are parallel in this order have a mean cosine of −1.00.", "In a classical Monte Carlo (UppASD) the cooled state orders at 180 K, against 317 K in mean field. Since that state isn't the collinear order that was calculated, neither of its temperatures is given as a value. Couplings from small turns may not hold so far from the calculated order, so they suggest only that turning some spins would lower it.", "The response is on a k-mesh of 180 points, with a smearing of 0.05 eV.", "For Cr, Mn, Fe and Ni, r²SCAN's couplings are usually too strong (judging by Alaei et al., arXiv:2504.15764). Classical spins order too low, which partly hides that in the temperature.", "The remaining notes are on the crystal's structure and ground state.", "Another structure of this formula, a measured one (COD 1525160) in space group P-1, lies 33 meV per atom below the crystal."]}, "run_times": {"this_property": ["r²SCAN single point (12 atoms, 120 k-points, spin-polarised, light settings): 15 s on 4 vCPUs (AMD EPYC).", "r²SCAN single point with exchange couplings (12 atoms, 180 k-points, spin-polarised): 7.6 min on 4 vCPUs (Intel Xeon).", "UppASD, classical Heisenberg Monte Carlo temperature scan with the model's ground state (2 spins and 174 couplings per cell, supercells of some thousands of spins): 2.6 min on 2 vCPUs (AMD EPYC).", "Together these used 37 vCPU-minutes."]}}